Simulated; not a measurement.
{"formula": "Ca4Sb2O", "space_group": "I4/mmm", "property": "self-trapping of a carrier as a small polaron", "of": {"carrier": "electron"}, "method": {"name": "r²SCAN+rVV10 supercell at one k-point, searched from several distortions in PBEsol, with the carrier's self-interaction avoided by taking its energy from an orbital of the distorted, neutral cell and its forces from a run with a twentieth of it", "program": "VASP 6.6.1, with our DFT code for the permittivities", "known_error": "In 34 cases in oxides and halides, of which only three were free holes, it agreed with measurement on whether a carrier traps itself."}, "notes": ["A starting distortion around a single atom was calculated for Ca, and for no other element.", "The values leave out spin–orbit coupling.", "The remaining notes are on the crystal's structure and ground state.", "The gap in r²SCAN+rVV10 is typically 20 to 30% too narrow, by our tests.", "With spin–orbit coupling a gap in r²SCAN+rVV10 is usually too narrow, so it needn't be nearer the real one than the gap without."], "structure": {"cell": {"a": 4.668, "c": 16.212}, "sites": [["Ca", "4c", 0, 0.5, 0], ["Ca", "4e", 0, 0, 0.1651], ["Sb", "4e", 0, 0, 0.3607], ["O", "2a", 0, 0, 0]], "relaxed_in": "r²SCAN+rVV10", "starting_structure": "a measured one from the Crystallography Open Database"}, "values": {"trapping_energy_eV": 0.0}, "ground_state": {"method": "r²SCAN+rVV10", "program": "our DFT code", "energy_above_hull_meV_per_atom": 0, "magnetic_order": "none"}, "notes_on_the_results": {"notes": ["The supercell has 49 atoms, and its images lie 10.4 Å apart. In that cell, at one mean-value k-point, away from Γ, VASP relaxed three starting distortions with PBEsol, in which none bound the electron, and then the likeliest of them with r²SCAN+rVV10. In r²SCAN+rVV10, at that k-point, the undistorted cell's lowest empty orbital is 88% on Ca and 12% on Sb, counting only what lies within spheres about the atoms, which would miss much of it if it is s-like.", "No self-trapped electron was found. From the likeliest starting structure it spread too far to count as localised in both functionals, even when the forces that it exerts on the atoms were artificially increased. So the trapping energy is given as 0. A large polaron, wider than the cell, isn't ruled out."]}, "run_times": {"this_property": ["Our DFT code, r²SCAN single point, 2 runs (7 atoms): 6 s (75 k-points) and 7 s (243 k-points) on 4 vCPUs (Intel Xeon Platinum 8488C).", "Our DFT code, r²SCAN single point with band energies, 5 runs (7 atoms, 75 k-points): from 4 s (bands at 5 k-points) to 8 s (bands at 55 k-points) on 4 vCPUs, summing to 29 s.", "Our DFT code, r²SCAN DFPT Γ-point phonons, permittivity and Born charges with their ground state (7 atoms, 100 k-points, 600-point k-mesh for the density and further k-points of its own for the field's response): 37 s on 16 vCPUs (AMD EPYC)."]}}